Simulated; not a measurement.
{"formula": "Ag15Al4Sn", "space_group": "P4/mmm", "property": "plasma frequency and Fermi velocity", "method": {"name": "r²SCAN", "program": "The DFT code and BoltzTraP2 26.3.1", "known_error": "In our tests on 28 metals, its plasma frequencies missed the measured ones by 13% in the median and were mostly too high, most of all in the magnets Fe and FeSn, at 1.7 and 2.6 times the measured."}, "notes": ["BoltzTraP2 interpolated the bands from 7392 irreducible k-points. The sums over the Fermi surface are at 300 K, without spin–orbit coupling. The plasma frequency is Drude's, unscreened. All electrons are taken to have one mean free path λ, which isn't calculated. Correlations that make electrons heavier are left out.", "The remaining notes are on the crystal's structure and ground state.", "r²SCAN puts grey tin, the reference for Sn, about 0.1 eV per atom too far below white tin, the metal (against the real difference in Mehl et al., arXiv:2010.07168). So a metal's formation energy can be about 0.1 eV too high for each Sn atom, as our fit to measured intermetallics also finds, with a wide scatter. That changes its energy above the hull only where elemental Sn is a competing phase."], "structure": {"cell": {"a": 4.112, "c": 20.241}, "sites": [["Ag", "1a", 0, 0, 0], ["Ag", "2e", 0, 0.5, 0.5], ["Ag", "2g", 0, 0, 0.2068], ["Ag", "2g", 0, 0, 0.4022], ["Ag", "4i", 0, 0.5, 0.1091], ["Ag", "4i", 0, 0.5, 0.3047], ["Al", "2h", 0.5, 0.5, 0.206], ["Al", "2h", 0.5, 0.5, 0.4025], ["Sn", "1c", 0.5, 0.5, 0]], "relaxed_in": "r²SCAN", "starting_structure": "a calculated one from the Alexandria database"}, "values": {"plasma_frequency_eV": 7.2, "rms_fermi_velocity_1e5_m_per_s": 10.8, "resistivity_times_mean_free_path_1e-16_ohm_m2": 10.8, "lowest_plasma_frequency_eV": 6.6, "highest_plasma_frequency_eV": 7.49, "resistivity_times_mean_free_path_along_best_axis_1e-16_ohm_m2": 10.0, "resistivity_times_mean_free_path_along_worst_axis_1e-16_ohm_m2": 12.6}, "ground_state": {"method": "r²SCAN", "program": "dft", "energy_above_hull_meV_per_atom": 56, "magnetic_order": "none"}, "notes_on_the_results": {"notes": ["The plasma frequency is 7.49 eV in the ab plane and 6.60 along c, with a root mean square of 7.20. On their own k-mesh, these sums have 0.29 states per eV and atom at the Fermi level.", "The resistivity times λ is 10.0 × 10⁻¹⁶ Ω m² in the ab plane and 12.6 along c, with a harmonic mean of 10.8."]}, "run_times": {"this_property": ["r²SCAN single point with band energies, 32 runs (20 atoms, 128 k-points): from 21 s (bands at 40 k-points) to 2.0 min (bands at 320 k-points) on 16 vCPUs, summing to 36 min.", "BoltzTraP2, band interpolation and Boltzmann transport, 6 runs (20 atoms, 11 bands): from 10 s (40 irreducible k-points) to 86 s (2,645 irreducible k-points) on 4 vCPUs (AMD EPYC), summing to 2.8 min.", "BoltzTraP2, band interpolation and Boltzmann transport (20 atoms, 11 bands, 7,392 irreducible k-points): 4.8 min on 32 vCPUs (AMD EPYC).", "Together these used 12 vCPU-hours."]}}